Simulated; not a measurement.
{"series": "The ions of OsOₙCl, in the gas", "what_changes": "the number of O ligands, n", "about": "These values are gathered from the members' own records, and the series may have further members that aren't given here. A pair of members is compared in the methods that have both. The methods disagree on it if two put it in opposite orders, each by more than any stated margin, and it's otherwise too close to tell if one is within that margin. Signs are counted likewise. A percentage is null where the mean size is within the margin. Agreement between methods doesn't show that they're right.", "quantities": [{"quantity": "the vertical ionisation energy, in eV", "methods_and_checks": ["Single points in PySCF, in a triple-zeta basis with diffuse functions (quadruple zeta for CCSD(T)), on ωB97X-D3(BJ) structures, with a shared spin–orbit shift and, unless the value is vertical, zero-point energy. A member may never have been made. The check that follows covers only the members that are marked as within it. On 24 measured vertical ionisation energies of transition metals' compounds (d⁰ and d¹⁰ halides and oxides, metallocenes and two carbonyls), ωB97M-V is off by a mean of 0.22 eV (2.3%), which passes the limit of 5% that was set beforehand, as do its trends."], "members": [{"member": "OsCl", "note": "The spin–orbit shift, which is only rough for a transition metal's ions, is 0.31 eV for this value.", "ωB97M-V": 8.62, "PBE0-D3(BJ)": 8.5, "r²SCAN-D4": 8.65, "B2GP-PLYP-D3(BJ)": 8.61, "CCSD(T)": 8.59}, {"member": "OsOCl", "ωB97M-V": 9.44, "PBE0-D3(BJ)": 9.31, "r²SCAN-D4": 9.18, "B2GP-PLYP-D3(BJ)": 9.45, "CCSD(T)": 9.38}, {"member": "OsO2Cl", "ωB97M-V": 10.21, "PBE0-D3(BJ)": 10.11, "r²SCAN-D4": 9.88, "B2GP-PLYP-D3(BJ)": 9.74, "CCSD(T)": 9.88}], "agreement": {"margin": 0.05, "all methods": {"on_each_member's_sign": {"agree": 3, "disagree": 0}, "on_each_pair's_order": {"agree": 3, "disagree": 0}}, "PBE0-D3(BJ) against ωB97M-V": {"on_each_member's_sign": {"agree": 3, "disagree": 0}, "on_each_pair's_order": {"agree": 3, "disagree": 0}, "mean_difference": -0.117, "mean_absolute_difference_as_percent_of_the_mean_size": 1.2, "mean_absolute_difference_in_changes_between_members_as_percent_of_their_mean_size": 1.9}, "r²SCAN-D4 against ωB97M-V": {"on_each_member's_sign": {"agree": 3, "disagree": 0}, "on_each_pair's_order": {"agree": 3, "disagree": 0}, "mean_difference": -0.187, "mean_absolute_difference_as_percent_of_the_mean_size": 2.2, "mean_absolute_difference_in_changes_between_members_as_percent_of_their_mean_size": 22.6}, "B2GP-PLYP-D3(BJ) against ωB97M-V": {"on_each_member's_sign": {"agree": 3, "disagree": 0}, "on_each_pair's_order": {"agree": 3, "disagree": 0}, "mean_difference": -0.157, "mean_absolute_difference_as_percent_of_the_mean_size": 1.7, "mean_absolute_difference_in_changes_between_members_as_percent_of_their_mean_size": 30.2}, "CCSD(T) against ωB97M-V": {"on_each_member's_sign": {"agree": 3, "disagree": 0}, "on_each_pair's_order": {"agree": 3, "disagree": 0}, "mean_difference": -0.14, "mean_absolute_difference_as_percent_of_the_mean_size": 1.5, "mean_absolute_difference_in_changes_between_members_as_percent_of_their_mean_size": 18.9}}}, {"quantity": "the adiabatic ionisation energy, in eV", "methods_and_checks": ["Single points in PySCF, in a triple-zeta basis with diffuse functions (quadruple zeta for CCSD(T)), on ωB97X-D3(BJ) structures, with a shared spin–orbit shift and, unless the value is vertical, zero-point energy. A member may never have been made. Each ion has the lowest form that any start reached. Other isomers weren't searched for, and may lie lower. The check that follows covers only the members that are marked as within it. On 23 measured adiabatic ionisation energies of transition metals' compounds (small oxides, carbonyls, Cp compounds and three monofluorides), ωB97M-V is off by a mean of 0.22 eV (2.9%), which passes the limit of 5% that was set beforehand, as do its trends."], "members": [{"member": "OsCl", "note": "The spin–orbit shift, which is only rough for a transition metal's ions, is 0.32 eV for this value.", "ωB97M-V": 8.62, "PBE0-D3(BJ)": 8.49, "r²SCAN-D4": 8.63, "B2GP-PLYP-D3(BJ)": 8.6, "CCSD(T)": 8.59}, {"member": "OsOCl", "note": "The methods disagree on the spin of OsOCl⁺: the singlet is lower in B2GP-PLYP-D3(BJ), by up to 0.04 eV. The relaxed OsOCl⁺ is taken as the triplet in every method.", "ωB97M-V": 9.41, "PBE0-D3(BJ)": 9.28, "r²SCAN-D4": 9.16, "B2GP-PLYP-D3(BJ)": 9.39, "CCSD(T)": 9.39}, {"member": "OsO2Cl", "ωB97M-V": 10.0, "PBE0-D3(BJ)": 9.92, "r²SCAN-D4": 9.78, "B2GP-PLYP-D3(BJ)": 9.65, "CCSD(T)": 9.78}], "agreement": {"margin": 0.05, "all methods": {"on_each_member's_sign": {"agree": 3, "disagree": 0}, "on_each_pair's_order": {"agree": 3, "disagree": 0}}, "PBE0-D3(BJ) against ωB97M-V": {"on_each_member's_sign": {"agree": 3, "disagree": 0}, "on_each_pair's_order": {"agree": 3, "disagree": 0}, "mean_difference": -0.113, "mean_absolute_difference_as_percent_of_the_mean_size": 1.2, "mean_absolute_difference_in_changes_between_members_as_percent_of_their_mean_size": 3.6}, "r²SCAN-D4 against ωB97M-V": {"on_each_member's_sign": {"agree": 3, "disagree": 0}, "on_each_pair's_order": {"agree": 3, "disagree": 0}, "mean_difference": -0.153, "mean_absolute_difference_as_percent_of_the_mean_size": 1.7, "mean_absolute_difference_in_changes_between_members_as_percent_of_their_mean_size": 18.8}, "B2GP-PLYP-D3(BJ) against ωB97M-V": {"on_each_member's_sign": {"agree": 3, "disagree": 0}, "on_each_pair's_order": {"agree": 3, "disagree": 0}, "mean_difference": -0.13, "mean_absolute_difference_as_percent_of_the_mean_size": 1.4, "mean_absolute_difference_in_changes_between_members_as_percent_of_their_mean_size": 23.9}, "CCSD(T) against ωB97M-V": {"on_each_member's_sign": {"agree": 3, "disagree": 0}, "on_each_pair's_order": {"agree": 3, "disagree": 0}, "mean_difference": -0.09, "mean_absolute_difference_as_percent_of_the_mean_size": 1.0, "mean_absolute_difference_in_changes_between_members_as_percent_of_their_mean_size": 14.5}}}, {"quantity": "the adiabatic electron affinity, in eV", "methods_and_checks": ["Single points in PySCF, in a triple-zeta basis with diffuse functions (quadruple zeta for CCSD(T)), on ωB97X-D3(BJ) structures, with a shared spin–orbit shift and, unless the value is vertical, zero-point energy. A member may never have been made. Each ion has the lowest form that any start reached. Other isomers weren't searched for, and may lie lower. The check that follows covers only the members that are marked as within it. On 36 measured adiabatic electron affinities of transition metals' compounds (mostly oxides and carbonyls, with only two halides), ωB97M-V is off by a mean of 0.20 eV (9.8%), which passes the limit of 12% that was set beforehand, as do its trends."], "members": [{"member": "OsCl", "note": "The spin–orbit shift, which is only rough for a transition metal's ions, is 0.30 eV for this value.", "ωB97M-V": 1.72, "PBE0-D3(BJ)": 1.73, "r²SCAN-D4": 1.77, "B2GP-PLYP-D3(BJ)": 1.75, "CCSD(T)": 1.91}, {"member": "OsOCl", "note": "In ωB97M-V, OsOCl⁻ is a mixture of spins (⟨S²⟩ is 0.23, against 0.00 for a pure singlet), and no energy is corrected for that.", "ωB97M-V": 2.28, "PBE0-D3(BJ)": 2.2, "r²SCAN-D4": 2.23, "B2GP-PLYP-D3(BJ)": 2.2, "CCSD(T)": 2.42}, {"member": "OsO2Cl", "ωB97M-V": 2.88, "PBE0-D3(BJ)": 2.7, "r²SCAN-D4": 2.5, "B2GP-PLYP-D3(BJ)": 2.66, "CCSD(T)": 2.82}], "agreement": {"margin": 0.05, "all methods": {"on_each_member's_sign": {"agree": 3, "disagree": 0}, "on_each_pair's_order": {"agree": 3, "disagree": 0}}, "PBE0-D3(BJ) against ωB97M-V": {"on_each_member's_sign": {"agree": 3, "disagree": 0}, "on_each_pair's_order": {"agree": 3, "disagree": 0}, "mean_difference": -0.0833, "mean_absolute_difference_as_percent_of_the_mean_size": 3.9, "mean_absolute_difference_in_changes_between_members_as_percent_of_their_mean_size": 16.4}, "r²SCAN-D4 against ωB97M-V": {"on_each_member's_sign": {"agree": 3, "disagree": 0}, "on_each_pair's_order": {"agree": 3, "disagree": 0}, "mean_difference": -0.127, "mean_absolute_difference_as_percent_of_the_mean_size": 7.0, "mean_absolute_difference_in_changes_between_members_as_percent_of_their_mean_size": 37.1}, "B2GP-PLYP-D3(BJ) against ωB97M-V": {"on_each_member's_sign": {"agree": 3, "disagree": 0}, "on_each_pair's_order": {"agree": 3, "disagree": 0}, "mean_difference": -0.09, "mean_absolute_difference_as_percent_of_the_mean_size": 4.8, "mean_absolute_difference_in_changes_between_members_as_percent_of_their_mean_size": 21.6}, "CCSD(T) against ωB97M-V": {"on_each_member's_sign": {"agree": 3, "disagree": 0}, "on_each_pair's_order": {"agree": 3, "disagree": 0}, "mean_difference": 0.09, "mean_absolute_difference_as_percent_of_the_mean_size": 5.7, "mean_absolute_difference_in_changes_between_members_as_percent_of_their_mean_size": 21.6}}}, {"quantity": "the peak of the total cross section for ionisation by electrons, in Å²", "methods_and_checks": ["The binary-encounter-Bethe (BEB) model, on PySCF's Hartree–Fock orbitals with its threshold moved to DFT's ionisation energy, or on G₀W₀'s levels from ωB97X-D3(BJ). Both have core potentials beyond Ne. On 1 measured peak cross section of a transition metal's compound, BEB on Hartree–Fock's levels is off by 0.30 Å² (2.0%), but that is too few to judge."], "members": [{"member": "OsCl", "BEB on Hartree–Fock's levels": 9.01, "BEB on G₀W₀'s levels": 11.1}, {"member": "OsOCl", "BEB on Hartree–Fock's levels": 9.1, "BEB on G₀W₀'s levels": 10.8}, {"member": "OsO2Cl", "BEB on Hartree–Fock's levels": 9.29, "BEB on G₀W₀'s levels": 11.0}], "agreement": {"BEB on G₀W₀'s levels against BEB on Hartree–Fock's levels": {"on_each_member's_sign": {"agree": 3, "disagree": 0}, "on_each_pair's_order": {"agree": 1, "disagree": 2}, "mean_difference": 1.83, "mean_absolute_difference_as_percent_of_the_mean_size": 20.1, "mean_absolute_difference_in_changes_between_members_as_percent_of_their_mean_size": 139.3}}}, {"quantity": "the mean static electronic polarisability, in Å³", "methods_and_checks": ["ωB97M-V without its VV10 term, in PySCF, with all electrons in x2c-TZVPPall and diffuse functions. The polarisability is the electronic part alone, from the dipole in small static fields. The check that follows covers only the members that are marked as within it. On 16 measured polarisabilities (of hydrides, halides, three metallocenes and OsO4), ωB97M-V is off by a mean of 0.31 Å³ (3.6%), which passes the limit of 6% that was set beforehand, as do its trends."], "members": [{"member": "OsCl", "note": "It has no value, since the dipole didn't change linearly with the field."}, {"member": "OsOCl", "ωB97M-V": 8.77}, {"member": "OsO2Cl", "ωB97M-V": 8.37}]}]}